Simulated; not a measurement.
{"formula": "YTaN2", "space_group": "P6_3/mmc", "property": "band gap", "method": {"name": "HSE06, without phonons or spin–orbit coupling, but for the values that name the coupling", "program": "dft", "known_error": "In our tests HSE06 closed several narrow gaps, of up to 0.3 eV, and an optical one of 0.75 eV. A zero can also be false where the real crystal has a lower symmetry."}, "notes": ["The calculation keeps the crystal's symmetry, so it could miss a gap that needs orbitals or charges to order, or atoms to pair."], "caution": "The crystal's structure or ground state is in some doubt; see the notes after the results.", "values": {"band_gap_eV": 0.0, "band_gap_with_spin_orbit_eV": 0.0}, "structure": {"cell": {"a": 3.171, "c": 11.07}, "sites": [["Y", "2a", 0, 0, 0], ["Ta", "2c", "1/3", "2/3", 0.25], ["N", "4f", "1/3", "2/3", 0.6331]], "relaxed_in": "r²SCAN", "starting_structure": "a guess, made by putting other elements into another crystal's structure, and relaxing or resizing it with learned potentials"}, "ground_state": {"method": "r²SCAN", "program": "dft", "energy_above_hull_meV_per_atom": 24, "band_gap_eV": 0.0, "band_gap_with_spin_orbit_eV": 0.0, "magnetic_order": "none"}, "notes_on_the_results": {"notes": ["The valence and conduction bands overlap, by at least 0.18 eV.", "When HSE06 is made self-consistent with spin–orbit coupling, any gap is still under 0.05 eV.", "The remaining notes are on the crystal's structure and ground state.", "The ground state's bands, in r²SCAN, touch or overlap only slightly, and that functional can close a real gap."]}, "run_times": {"this_property": ["HSE06 single point with band energies (8 atoms, 243 k-points, bands at 2 k-points): 37 s on 16 vCPUs (AMD EPYC).", "HSE06 single point (8 atoms, 243 k-points): 24 s on 16 vCPUs (AMD EPYC).", "HSE06+SOC single point with band energies (8 atoms, 243 k-points, bands at 1 k-point): 2.7 min on 16 vCPUs (AMD EPYC).", "Together these used 59 vCPU-minutes."]}}